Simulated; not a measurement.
{"material": "amorphous Ge₃₀As₁₁Se₅₂S₇", "family": "selector and phase-change alloys", "design": {"base": "Se", "second": "As", "second_percent": 11, "third": "S", "third_percent": 7, "fourth": "Ge", "fourth_percent": 30}, "nominal_atomic_percent": {"As": 11.0, "Ge": 30.0, "S": 7.0, "Se": 52.0}, "method": "One cell of this glass, which learned potentials quenched from the melt and DFT then relaxed. One cell's values scatter about the glass's. The melts were cooled under a load, which was chosen to bring six trial glasses near their measured densities. So fast a quench leaves more disorder than a real glass has, and the composition may really crystallise or unmix. VASP then calculated the cells in r²SCAN+rVV10 at one k-point, without spin. A cell counts as relaxed if no force is over 0.15 eV/Å. A learned potential proposes how the ions follow a strain or a field, and directions in which it slides are pinned. That can leave one cell's modulus a fifth too high. The moduli are Voigt's averages, an upper bound. Neighbours are counted within 0.4 Å of the sum of their covalent radii but not across four-membered rings, and their means are over the atoms. The mean bond length averages each kind of bond's median. The formation energy is from the elements' crystals and molecules, whose runs had their own cutoff and k-meshes, with no correction. The electrons' responses are plain r²SCAN's. The spectrum is of independent electrons on a finer mesh, with the empty bands raised by HSE06's shift. Tauc's line is fitted where α is 100,000 to 400,000 per cm. The index is at 1550 nm, from that spectrum alone. The index leaves out the defects' absorption, below the Tauc gap or under 0.25 eV in r²SCAN. A nearly gapless cell's index can be a fifth from the others'.", "check_against_measurements": {"summary": "Against measurements on chalcogenide films and glasses, this method's mean error, and its root-mean-square error in a change, were: density 3% low and 4% (32 cases, and 1 with no value); Young's modulus 14% low and 20% (32 cases); index 7% high and 11% (18 cases); dielectric constant κ 4% high and 24% (8 cases, and 2 with no value); Tauc gap 22% low and 29% (27 cases). Over amorphous materials of all sorts, they were 1% high and 2% for 50 bond lengths, and 1% high and 13% for 53 coordination numbers. Between like materials the Tauc gap did no better than predicting no change. There were too few cases to judge dielectric constant κ. No formation energy or thermal conductivity was compared.", "properties": {"density": {"bar": "met", "least_change_taken_as_resolved": "10%"}, "Young's modulus": {"bar": "missed, with an error in a change of 20%, against a bar of 13% and 44% for predicting no change", "least_change_taken_as_resolved": "22%"}, "refractive index": {"bar": "missed, with an error in a change of 11%, against a bar of 3.5% and 22% for predicting no change", "least_change_taken_as_resolved": "13%"}, "mean bond length": {"bar": "missed, with an error in a change of 2.7% among films, against a bar of 2% and 22% for predicting no change", "least_change_taken_as_resolved": "4%"}, "mean coordination number": {"bar": "missed, with an error in a change of 13% (15% among films), against a bar of 10% and 69% for predicting no change", "least_change_taken_as_resolved": "17%"}}, "failed": {"Tauc gap, between like materials": "an error in a change of 29%, against a bar of 9% and 24% for predicting no change"}}, "atoms_in_the_cell": {"As": 12, "Ge": 30, "S": 7, "Se": 53}, "density_g_per_cm3": 4.236, "youngs_modulus_gpa": 22.025, "mean_coordination": 2.725, "mean_bond_length_angstrom": 2.39, "formation_energy_ev_per_atom": -0.175, "bulk_modulus_gpa": 16.83, "shear_modulus_gpa": 8.591, "failures": [], "structure_from_the_learned_potential": {"cubic_cell_side_angstrom": 14.235, "positions_angstrom": {"As": [[7.0, 5.767, 2.005], [1.194, 6.234, 7.569], [12.39, 2.154, 11.795], [12.834, 10.28, 12.861], [0.591, 1.609, 11.174], [7.038, 9.338, 2.813], [3.256, 0.131, 6.536], [8.568, 7.123, 11.431], [7.298, 7.951, 0.769], [12.438, 12.482, 9.759], [9.565, 7.461, 9.106], [13.144, 5.65, 10.088]], "Ge": [[7.738, 4.778, 11.683], [0.546, 5.215, 2.317], [12.371, 13.94, 11.838], [11.32, 10.287, 9.706], [9.427, 3.67, 3.53], [1.627, 5.084, 12.943], [2.552, 8.058, 6.729], [7.394, 1.722, 5.29], [3.832, 9.352, 9.405], [9.277, 13.052, 13.378], [5.696, 2.192, 9.921], [8.686, 6.596, 5.403], [5.053, 6.833, 12.628], [3.934, 2.526, 6.871], [2.053, 12.22, 0.8], [12.705, 7.695, 1.302], [0.513, 6.924, 4.136], [10.99, 11.791, 6.627], [10.824, 10.265, 0.163], [0.621, 12.185, 3.893], [7.807, 1.303, 12.683], [11.276, 1.204, 5.306], [4.55, 13.945, 4.465], [13.066, 2.325, 8.39], [3.7, 12.459, 12.447], [9.369, 9.87, 3.679], [2.185, 2.279, 3.972], [5.327, 12.75, 9.89], [4.087, 11.512, 6.721], [4.675, 11.649, 3.439]], "S": [[6.058, 4.939, 13.186], [7.475, 2.641, 3.287], [8.949, 10.844, 13.287], [0.32, 13.907, 12.411], [9.686, 4.589, 5.556], [12.726, 5.473, 1.482], [8.881, 14.026, 11.402]], "Se": [[1.255, 0.429, 5.227], [12.302, 9.989, 7.433], [5.736, 10.859, 8.477], [0.067, 13.117, 1.704], [2.086, 10.246, 7.613], [13.532, 5.486, 12.437], [2.944, 6.571, 11.55], [10.496, 7.947, 0.54], [7.834, 0.117, 0.499], [9.34, 5.234, 1.804], [10.841, 11.248, 2.362], [13.555, 6.331, 6.077], [6.398, 0.25, 8.687], [12.197, 13.216, 5.061], [10.442, 7.885, 4.478], [9.322, 1.314, 6.649], [3.556, 2.951, 9.198], [2.708, 7.787, 4.389], [6.359, 7.965, 10.995], [0.012, 0.386, 8.787], [5.948, 11.889, 12.003], [5.509, 1.627, 12.207], [9.135, 3.257, 12.883], [4.515, 7.544, 7.881], [2.035, 2.821, 13.086], [11.049, 1.994, 3.08], [10.558, 13.258, 8.479], [4.932, 8.164, 0.365], [3.042, 13.232, 10.296], [6.797, 13.714, 5.071], [0.387, 3.924, 9.267], [7.765, 6.984, 7.58], [3.587, 13.88, 0.113], [4.157, 1.494, 2.916], [2.161, 6.078, 0.846], [8.9, 11.17, 5.657], [9.028, 9.791, 9.335], [11.187, 2.664, 9.789], [0.463, 2.842, 2.489], [2.579, 10.771, 2.64], [11.488, 13.442, 14.037], [13.42, 8.732, 3.33], [5.17, 10.057, 5.112], [12.785, 2.845, 6.107], [14.23, 8.783, 14.042], [6.598, 6.505, 4.3], [2.616, 4.009, 5.513], [6.414, 11.445, 1.816], [6.182, 3.281, 6.59], [12.007, 8.643, 11.303], [7.278, 3.91, 9.527], [2.249, 10.743, 13.18], [0.306, 7.518, 9.359]]}}, "structure_relaxed_by_dft": {"cubic_cell_side_angstrom": 14.318, "positions_angstrom": {"As": [[7.092, 5.862, 2.056], [1.197, 6.226, 7.591], [12.52, 2.18, 11.991], [12.89, 10.383, 12.925], [0.626, 1.612, 11.36], [7.052, 9.396, 2.907], [3.496, 0.311, 6.511], [8.579, 7.21, 11.484], [7.401, 8.062, 0.814], [12.504, 12.654, 9.856], [9.591, 7.563, 9.171], [13.276, 5.622, 10.181]], "Ge": [[7.841, 4.83, 11.829], [0.556, 5.331, 2.382], [12.433, 14.056, 11.975], [11.246, 10.466, 9.841], [9.487, 3.681, 3.554], [1.651, 5.076, 13.108], [2.499, 8.144, 6.878], [7.439, 1.706, 5.229], [3.858, 9.568, 9.48], [9.281, 13.138, 13.489], [5.791, 2.274, 9.977], [8.792, 6.619, 5.456], [5.106, 6.814, 12.707], [4.223, 2.711, 6.819], [2.043, 11.894, 0.508], [12.798, 7.802, 1.219], [0.53, 7.022, 4.187], [11.038, 11.936, 6.71], [10.9, 10.399, 0.195], [0.667, 11.101, 3.518], [7.833, 1.336, 12.773], [11.335, 1.11, 5.331], [4.418, 14.068, 4.293], [13.068, 2.257, 8.516], [3.772, 12.437, 12.354], [9.389, 9.956, 3.76], [2.169, 2.477, 4.181], [5.42, 12.959, 9.848], [3.839, 11.686, 6.695], [4.6, 11.688, 3.361]], "S": [[6.174, 4.975, 13.354], [7.507, 2.697, 3.253], [8.999, 10.921, 13.405], [0.302, 13.957, 12.553], [9.788, 4.598, 5.581], [12.831, 5.595, 1.5], [8.923, 14.121, 11.508]], "Se": [[1.33, 0.921, 5.774], [12.257, 10.094, 7.577], [5.649, 11.115, 8.345], [0.001, 12.411, 1.538], [1.966, 10.315, 7.765], [13.652, 5.498, 12.526], [2.985, 6.497, 11.665], [10.566, 8.058, 0.549], [7.827, 0.139, 0.509], [9.442, 5.341, 1.892], [10.855, 11.347, 2.421], [13.622, 6.434, 6.096], [6.605, 0.365, 8.766], [12.391, 13.273, 5.204], [10.507, 7.976, 4.556], [9.333, 1.155, 6.595], [3.687, 3.037, 9.148], [2.668, 7.97, 4.51], [6.317, 7.8, 10.906], [14.235, 0.299, 8.922], [6.04, 11.961, 11.916], [5.535, 1.66, 12.252], [9.204, 3.264, 13.019], [4.511, 7.706, 7.968], [1.955, 2.798, 13.333], [11.072, 1.946, 3.115], [10.585, 13.418, 8.571], [5.043, 8.274, 0.276], [3.143, 13.46, 10.298], [6.702, 13.831, 4.91], [0.386, 3.856, 9.316], [7.847, 6.981, 7.621], [3.504, 13.697, 0.037], [3.842, 1.473, 2.778], [2.223, 6.103, 0.908], [8.94, 11.337, 5.691], [8.954, 9.862, 9.479], [11.254, 2.644, 9.993], [0.309, 3.034, 2.851], [2.801, 10.399, 2.247], [11.508, 13.491, 14.156], [13.473, 8.853, 3.318], [5.076, 10.22, 5.154], [12.745, 2.808, 6.237], [0.013, 8.828, 14.036], [6.693, 6.56, 4.374], [3.073, 4.296, 5.399], [6.445, 11.488, 1.844], [6.508, 3.324, 6.688], [12.056, 8.76, 11.351], [7.382, 3.995, 9.666], [2.342, 10.612, 12.834], [0.323, 7.492, 9.412]]}}, "run_times": ["melt and quench on a learned NEP in LAMMPS, and an anneal on PET-MAD-S 1.6, 6 runs (96 to 102 atoms): 746 to 1,309 s each on 4 vCPUs (AMD EPYC, Intel Xeon).", "r²SCAN+rVV10 relaxation in VASP, 6 runs (96 to 102 atoms): 587 to 2,368 s each on 16 vCPUs (AMD EPYC, Intel Xeon).", "r²SCAN response to a field in VASP, 4 runs (96 to 102 atoms): 1,325 to 2,549 s each on 16 vCPUs (AMD EPYC, Intel Xeon).", "r²SCAN+rVV10 force constants in VASP, 4 runs (96 to 102 atoms): 668 to 931 s each on 16 vCPUs (AMD EPYC, Intel Xeon).", "r²SCAN+rVV10 elastic constants in VASP, 6 runs (96 to 102 atoms): 798 to 1,647 s each on 16 vCPUs (AMD EPYC, Intel Xeon).", "HSE06 levels in VASP, 4 runs (96 to 102 atoms): 148 to 238 s each on 16 vCPUs (AMD EPYC, Intel Xeon).", "r²SCAN optical spectrum in VASP, 4 runs (96 to 102 atoms): 532 to 924 s each on 16 vCPUs (AMD EPYC, Intel Xeon)."]}